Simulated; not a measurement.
{"property": "adsorption energy", "adsorbate": "MoOCl4", "adsorbate_name": "tetrachlorooxomolybdenum", "adsorbate_formula": "Cl4MoO", "surface": "bare β-Mo₂N(001)", "series": ["Adsorption of compounds of Mo on bare β-Mo₂N(001), changing the ligands", "Adsorption of MoOCl4 on the bare (100) faces of cubic nitrides and carbides, changing the compound"], "definition": "The energy of the slab with one adsorbate, less those of the relaxed clean slab and the free adsorbate, so that a negative one means binding. It has no zero-point, thermal or spin–orbit term.", "method": "Plane-wave PAW DFT, with a dipole correction and Gaussian smearing of 0.2 eV, extrapolated to none. r²SCAN+rVV10 relaxed the slabs at a cutoff of 570 eV with a shifted 2×2 mesh, and their energies are single points with a Γ-centred 3×3 mesh. rev-vdW-DF2 and vdW-DF2 each relaxed the lowest structure and its references again, with no search of its own (so a looser form may be lower in it) and with the slab scaled to its own lattice, at 510 eV (570 for vdW-DF2). The free adsorbate is in a box, at Γ with 0.01 eV of smearing. The DFT code's cutoffs are the middle of a smooth edge, and its single points have its search for lower electronic states. The slab's runs have no spin, though r²SCAN+rVV10 would lower the clean one's free energy at this smearing by 0.04 eV by making it magnetic, which is probably an artefact.", "slab": "The slab was cut from the bulk crystal, with 4 atomic layers. The lowest 2 are held at the bulk's places. The best arrangements from annealing with the learned potential PET-MAD-S were at most 0.01 eV lower in DFT. Its cell has 64 Mo and 32 N, and one adsorbate on one side, which is 0.69 per nm².", "search": "The learned potential PET-MAD with D3 and another learned potential proposed poses from 208 starts and 48 further moves. DFT took a few steps in 10 trials, and went on to relax 3. The search was for the whole molecule, and didn't look for its reactions, whose products may lie much lower. Starts were put in contact, so a barrier may lie between the gas and a structure here.", "known_errors": "Against 5 measured energies of small molecules on RuO₂, IrO₂ and TiN, r²SCAN+rVV10 failed our check. It missed them by 0.47 eV on average (41% of their mean), mostly binding too strongly. The other methods' errors in the energies were 31% in rev-vdW-DF2, 17% in vdW-DF2 and 36% in RPBE. None of those adsorbates had Cl or Mo. Against the RPA on its own structures, on Cu, Ru, Mo and TiN, r²SCAN+rVV10 bound molecules more strongly by 0.42 eV on average (44%, in 38 cases), and atoms and radicals by 0.45 eV (12%, in 17). rev-vdW-DF2 did so by 21% and 13%. In 70 random cases, two searches that were at least as thorough as this one differed by over 0.05 eV in five (by up to 1.2 eV, or about 50%), and in a sixth only one of them found a minimum with the molecule whole. So a lower structure is missed in a few per cent or more. In 25 cases, 1.3 to 2 times the area moved the energy by 0.02 eV on average (1%), and 0.19 at most. On ten metallic faces two more held layers moved CO's and O's energies by 0.06 eV on average (2%), and by 0.13 at most.", "notes": ["The energies here count from a higher, metastable form."], "adsorption_energy_eV": {"r²SCAN+rVV10": -6.73, "rev-vdW-DF2": -6.05, "vdW-DF2": -5.08}, "agreement": "The 3 functionals agree on the sign. They span 1.65 eV, or 25% of r²SCAN+rVV10's value.", "log10_of_the_desorption_rate_per_s": {"about": "Only an estimate, which takes the binding energy for the barrier. Its prefactor of 1e16 per second is assumed, and could be off by two or three powers of ten. Each 0.1 eV of error in the energy is about another, and r²SCAN+rVV10 mostly binds too strongly, so the true rate is probably higher, and may lie outside the range. A reaction may come first.", "150 °C": {"r²SCAN+rVV10": -64, "range_over_the_functionals": [-64, -45]}, "300 °C": {"r²SCAN+rVV10": -43, "range_over_the_functionals": [-43, -29]}}, "in_r²SCAN+rVV10": {"geometry": {"about": "A bond here is a distance within 0.4 Å of the sum of two covalent radii, or 0.3 Å with H.", "binding": "Its O is bonded to 1 Mo of the surface; its Mo is bonded to 3 Mo of the surface; 3 of its Cl are each bonded to 1 Mo of the surface.", "bonds_to_the_surface": {"adsorbate O (which had bonds to 1 Mo) to surface Mo (which had 2 N among its neighbours)": {"ang": [2.01], "bond_index_ICOBI": [0.58]}, "adsorbate Mo (which had bonds to 4 Cl and 1 O) to surface Mo (which had 3 N among its neighbours)": {"ang": [2.91, 2.91], "bond_index_ICOBI": [0.42, 0.42]}, "adsorbate Cl (which had bonds to 1 Mo) to surface Mo (which had 2 N among its neighbours)": {"ang": [2.42], "bond_index_ICOBI": [0.48]}, "adsorbate Cl (which had bonds to 1 Mo) to surface Mo (which had 3 N among its neighbours)": {"ang": [2.42, 2.43], "bond_index_ICOBI": [0.46, 0.46]}, "adsorbate Mo (which had bonds to 4 Cl and 1 O) to surface Mo (which had 2 N among its neighbours)": {"ang": [3.11], "bond_index_ICOBI": [0.31]}}, "height_of_its_lowest_O_over_the_outermost_Mo_and_N_ang": 1.84, "its_most_changed_bonds_free_and_adsorbed_ang": {"Mo–Cl": [[2.289, 2.599], [2.289, 2.446], [2.289, 2.446], [2.289, 2.374]], "Mo–O": [[1.651, 1.794]]}, "largest_move_in_the_slab_but_for_H_ang": {"N": 0.19}, "shortest_distance_to_its_periodic_images_ang": 8.59}, "parts_of_the_energy_eV": {"straining_the_slab": 0.67, "straining_the_adsorbate": 3.19, "joining_the_two_in_those_shapes": -10.59}, "rVV10's_term_within_the_whole_eV": -0.78, "bader_charges_e": {"net_on_the_adsorbate's_atoms": -1.61, "at_its_closest_bonds_before_and_after": {"adsorbate O (which had bonds to 1 Mo)": [-0.65, -0.92], "adsorbate Cl (which had bonds to 1 Mo)": [-0.44, -0.61], "surface Mo (which had 3 N among its neighbours)": [0.94, 1.05], "adsorbate Mo (which had bonds to 4 Cl and 1 O)": [2.39, 1.6]}}, "dipole_of_the_free_adsorbate_debye": 0.21, "work_function_clean_and_covered_eV": [3.79, 5.08], "d_band_centre_of_the_clean_site_from_the_fermi_level_eV": {"Mo": -0.34}, "vibrations": {"about": "Harmonic and unscaled. The slab is fixed but for atoms bonded to the adsorbate (unless 6.5 or more times as heavy as their partner), so some modes are partly the slab's. The zero-point change is with all of it fixed. The adsorbed list has only modes with over 12% of their kinetic energy on the adsorbate. Modes against the surface are rough, and those under 100 cm⁻¹ aren't listed.", "free_per_cm": [1054, 408, 406, 394, 307, 260, 259, 224, 175, 158, 157], "adsorbed_per_cm": [709, 475, 341, 329, 323, 310, 288, 265, 243, 221, 217, 209, 201, 186, 172, 171, 164, 158, 155, 155, 144, 138, 133, 123, 104, 100], "change_of_zero_point_energy_on_adsorption_eV": 0.03}, "other_relaxed_structures": [{"binding": "Its Mo is bonded to 1 Mo and 1 N of the surface; its O is bonded to 2 Mo of the surface; 1 of its Cl is bonded to 1 Mo of the surface; 2 of its Cl are each bonded to 2 Mo of the surface.", "closest_bonds": ["adsorbate Mo (which had bonds to 4 Cl and 1 O) to surface Mo (which had 2 N among its neighbours), 2.53 Å", "adsorbate O (which had bonds to 1 Mo) to surface Mo (which had 3 N among its neighbours), 2.02 Å"], "energy_from_the_same_zero_eV": -5.97}, {"binding": "It is split into Cl2MoO (bonded to the surface's Mo and N) and 2 × Cl (bonded to the surface's Mo). Within the adsorbate 2 Mo–Cl bonds opened.", "energy_from_the_same_zero_eV": -6.37}], "structure": {"about": "In Å, from the slab's nearest atom, with z along the outward normal.", "cell_ang": [[12.014, 0.0, 0.0], [0.0, 12.014, 0.0], [0.0, 0.0, 27.0]], "adsorbate": ["Mo -1.35 -1.35 2.16", "O -0.09 -0.09 2.01", "Cl -1.31 -1.30 4.53", "Cl 0.25 -3.17 2.48", "Cl -3.17 0.25 2.48", "Cl -3.18 -3.18 2.47"], "nearest_atoms_of_the_slab": ["Mo 0.00 0.00 0.00", "Mo -2.97 -2.97 0.06", "Mo -0.08 -2.96 0.09", "Mo -2.96 -0.08 0.09", "N -1.48 1.59 0.16", "N 1.59 -1.48 0.16", "N -4.57 -1.48 0.24", "N -1.48 -4.57 0.24", "Mo 0.07 3.10 0.02", "Mo 3.09 0.07 0.02", "Mo -6.04 -3.00 0.03", "Mo -3.00 -6.04 0.03", "Mo 3.03 -2.96 -0.08", "Mo -2.96 3.03 -0.08", "Mo 0.03 -5.99 -0.07", "Mo -5.99 0.03 -0.07"]}}, "as_the_other_functionals_relaxed_it": {"rev-vdW-DF2": {"lattice_longer_by_percent": 0.3, "bond_from_its_O_to_Mo_ang": 2.01}, "vdW-DF2": {"lattice_longer_by_percent": 2.9, "binding": "Its O is bonded to 1 Mo of the surface; 3 of its Cl are each bonded to 1 Mo of the surface; its Mo is bonded to 3 Mo of the surface.", "bond_from_its_O_to_Mo_ang": 2.08}}, "orbital_levels_from_the_vacuum_eV": {"about": "An empty level within 1.2 eV of the vacuum is left out.", "r²SCAN+rVV10": {"free_adsorbate": {"highest_filled": -7.88, "lowest_empty": -6.22}}}, "runs_below": "They are those on the slab with its adsorbate, and any that ran out of memory. The references' had like inputs, and are left out with their warnings. The first steps were stopped after six on purpose, which the DFT code can call a failure.", "run_times": ["relaxations with a learned potential, and not DFT (102 atoms): 68 s on one shared H100.", "search for poses with the learned potential PET-MAD-S 1.6.0 and D3 (102 atoms): 992 s on 16 vCPUs (AMD EPYC).", "r²SCAN+rVV10 first steps from several poses in the DFT code, 3 runs (102 atoms): 1,303 to 3,368 s each on 8 vCPUs (Intel Xeon).", "r²SCAN+rVV10 relaxation, 3 runs (102 atoms): 1,398 to 3,209 s each on 8 vCPUs (Intel Xeon).", "r²SCAN+rVV10 forces at displaced structures, for vibrations, in the DFT code (102 atoms): 16,983 s on 8 vCPUs (Intel Xeon).", "r²SCAN+rVV10 single point, 3 runs (102 atoms): 566 to 889 s each on 16 vCPUs (AMD EPYC, Intel Xeon).", "rev-vdW-DF2 relaxation (102 atoms): 264 s on 8 vCPUs (AMD EPYC).", "rev-vdW-DF2 single point (102 atoms): 131 s on 16 vCPUs (Intel Xeon).", "vdW-DF2 relaxation (102 atoms): 428 s on 8 vCPUs (Intel Xeon).", "vdW-DF2 single point (102 atoms): 141 s on 16 vCPUs (Intel Xeon)."]}